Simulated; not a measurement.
{"formula": "Ba2CaF6", "space_group": "Immm", "property": "spin–orbit splittings at the band edges", "method": {"name": "r²SCAN with spin–orbit coupling", "program": "dft", "known_error": "In our tests on 11 semiconductors with no atom heavier than tellurium, r²SCAN's split-off energies were typically 5% under the measured ones (in Carrier and Wei, arXiv:cond-mat/0403409), while its gaps are usually too narrow, and its spin splittings have had only one test against measurement (Sakano et al., arXiv:1205.3005)."}, "notes": ["The bands, and so the gap, were made self-consistent with spin–orbit coupling, with no atom moved.", "The crystal has an inversion, which with time reversal keeps every level twofold, so no band's spins are split.", "Coordinates of k are in the reciprocal axes of the conventional cell.", "The remaining notes are on the crystal's structure and ground state.", "The gap of a halide in r²SCAN is typically 25 to 35% too narrow, by our tests."], "values": {"r²SCAN_gap_without_the_coupling_eV": 7.29, "r²SCAN_gap_with_the_coupling_eV": 7.28, "valence_top_at": "near k = (0.39, 0.01, 0.97)", "conduction_bottom_at": "Γ", "valence_spin_splitting_meV": 0, "valence_spin_splitting_coefficient_α_eV_Å": 0, "conduction_spin_splitting_meV": 0, "conduction_spin_splitting_coefficient_α_eV_Å": 0}, "structure": {"cell": {"a": 4.219, "b": 5.993, "c": 12.493}, "sites": [["Ba", "4i", 0, 0, 0.3368], ["Ca", "2a", 0, 0, 0], ["F", "4h", 0, 0.278, 0.5], ["F", "8l", 0, 0.2347, 0.1536]], "relaxed_in": "r²SCAN", "starting_structure": "a calculated one from the Alexandria database"}, "ground_state": {"method": "r²SCAN", "program": "dft", "energy_above_hull_meV_per_atom": 43, "magnetic_order": "none"}, "notes_on_the_results": {"notes": ["Without the coupling, neither edge is a threefold level that lies clear of the other bands, so no split-off energy is given."]}, "run_times": {"this_property": ["r²SCAN+SOC single point with band energies (9 atoms, 64 k-points, with a search for the band edges over many further k-points): 14 s on 16 vCPUs (AMD EPYC)."]}}